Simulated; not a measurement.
{"formula": "Re2O5(SO4)2", "space_group": "Pba2", "property": "relaxed structure and formation energy", "method": {"name": "r²SCAN+rVV10", "program": "our DFT code", "known_error": "On layered crystals in our tests, it missed measured formation enthalpies by 0.08 eV per atom and volumes by 1.9% on average. Its competing phases and elements may have used one too. Put on one zero, their energies agreed within 0.13 meV per atom in nine of ten, but about one magnetic run in fifty ended in another state."}, "notes": ["A learned potential took the relaxation's first steps, and DFT finished it. No distortion of lower symmetry was looked for, except any that an order of spins or orbitals brings, so the crystal may be unstable against one.", "The values with spin–orbit coupling rest on a further run, with no atom moved. All the others leave it out. In our tests on six compounds, our DFT code and VASP differed by 0.01 eV per atom on average in the coupling's effect on the formation energy.", "The hull is built from a list of measured and predicted phases of these elements, in the same method. Most of those were relaxed by a learned potential and then loosely by DFT, which in a few left the potential's cell as it was.", "In our tests the cohesive energies of 22 transition metals missed by 0.4 eV per atom on average, and a compound carries its elements' errors in proportion.", "A label such as O1 counts that element's sites, in the structure's order.", "The formation energy is relative to hcp Re, orthorhombic S₈ and O₂ molecules.", "The gap in r²SCAN+rVV10 is typically 20 to 30% too narrow, by our tests.", "With spin–orbit coupling a gap in r²SCAN+rVV10 is usually too narrow, so it needn't be nearer the real one than the gap without."], "values": {"formation_energy_eV_per_atom": -1.474, "energy_above_hull_meV_per_atom": 0, "cohesive_energy_eV_per_atom": 4.96, "band_gap_eV": 2.86, "gap_is_direct": false, "least_direct_gap_eV": 2.87, "density_g_per_cm3": 4.54, "volume_Å3_per_atom": 13.86, "magnetic_order": "none", "formation_energy_with_spin_orbit_eV_per_atom": -1.463, "band_gap_with_spin_orbit_eV": 2.71, "least_direct_gap_with_spin_orbit_eV": 2.73, "dimensions_of_bonding": 2, "is_polar": true, "nearest_neighbours_Å": {"S–O": 1.41, "Re–O": 1.68}, "neighbours": {"Re": "6 O at 1.68 to 2.19 Å [ReO₆ octahedron, uneven bonds, angles 77 to 104°]", "S": "4 O at 1.41 to 1.56 Å", "O1": "2 Re at 1.87 Å (152° apart)", "O2 and O7": "1 S at 1.48 to 1.49 Å and 1 Re at 2.16 to 2.19 Å (S–O–Re 130 to 135°)", "O3 and O6": "1 Re at 1.68 Å", "O4": "1 S at 1.56 Å and 1 Re at 1.93 Å (S–O–Re 137°)", "O5": "1 S at 1.41 Å"}, "shortest_distances_of_other_pairs_Å": {"Re–Re": 3.64}, "lowest_mixture_of_other_formulas": [{"formula": "Re2O7", "space_group": "P2_12_12_1", "share_of_atoms": 0.529, "formation_energy_eV_per_atom": -1.647, "structure_is_from": "the Materials Project"}, {"formula": "SO3", "space_group": "P2_1/c", "share_of_atoms": 0.471, "formation_energy_eV_per_atom": -1.164, "structure_is_from": "the Materials Project"}], "energy_above_that_mixture_meV_per_atom": -54}, "measured": ["Measured at 153 K: a = 8.426 Å, b = 9.649 Å and c = 5.907 Å (Betke and Wickleder, Inorganic Chemistry, 2011; COD 4324293). The relaxed volume is 1.9% smaller. In the measured cell, the relaxed fractional coordinates put every atom within 0.08 Å of its measured place.", "Measured: volume 14.13 Å³/atom (153 K, diffraction)."], "structure": {"cell": {"a": 8.336, "b": 9.63, "c": 5.871}, "sites": [["Re", "4c", 0.1794, 0.1073, 0], ["S", "4c", 0.1358, 0.8244, 0.3337], ["O", "2a", 0, 0, 0.9217], ["O", "4c", 0.0375, 0.1463, 0.3068], ["O", "4c", 0.1101, 0.258, 0.8959], ["O", "4c", 0.159, 0.6868, 0.1973], ["O", "4c", 0.1808, 0.8062, 0.5639], ["O", "4c", 0.1929, 0.5506, 0.7995], ["O", "4c", 0.2328, 0.9294, 0.2096]], "relaxed_in": "r²SCAN+rVV10", "before_relaxation": {"source": "a measured one from the Crystallography Open Database", "space_group": "Pba2", "cell": {"a": 8.426, "b": 9.649, "c": 5.907}, "sites": [["Re", "4c", 0.1767, 0.1077, 0], ["S", "4c", 0.1357, 0.8235, 0.3303], ["O", "2a", 0, 0, 0.9156], ["O", "4c", 0.0367, 0.1481, 0.305], ["O", "4c", 0.114, 0.2595, 0.8901], ["O", "4c", 0.1608, 0.688, 0.1949], ["O", "4c", 0.1803, 0.8044, 0.5576], ["O", "4c", 0.192, 0.55, 0.8102], ["O", "4c", 0.2311, 0.9297, 0.2073]]}}, "notes_on_the_results": {"notes": ["Through its 6 O, Re shares corners with 1 Re (Re–O–Re 152°) and 3 S. Through its 4 O, S shares corners with 3 Re.", "The strongest bonds, judged by their lengths, form layers, and the shortest contact between those is O–O at 2.66 Å.", "Another structure of this formula, a measured one (COD 4324294) in space group Pbcm, lies 3 meV per atom below the crystal, which counts as a tie, and its volume is about 10% smaller.", "The relaxed crystal is itself among the listed phases, one from the Materials Project, and the Materials Project or the COD lists a sample in its space group.", "No moments survive from a start with parallel spins.", "The band gap is indirect, from Γ to a point near k = (0.33, 0, 0.4). The least direct gap lies at a point near k = (0.35, 0, 0). Here k is in the reciprocal axes of the conventional cell."]}, "run_times": {"relaxation_and_ground_state": ["The learned potential PET-MAD, first guess at the structure, which DFT may not use (34 atoms): 17 s on 4 vCPUs (AMD EPYC).", "Our DFT code, r²SCAN+rVV10 single point (34 atoms, 24 k-points, spin-polarised): 15 s on 16 vCPUs (AMD EPYC).", "Our DFT code, r²SCAN+rVV10 single point (34 atoms, 12 k-points): 21 s on 4 vCPUs (AMD EPYC).", "Our DFT code, r²SCAN+rVV10 relaxation, 2 runs (34 atoms): 25 s (90 k-points, 2 steps) and 31 s (24 k-points, 10 steps) on 16 vCPUs (AMD EPYC).", "Our DFT code, r²SCAN+rVV10 single point with band energies, 3 runs (34 atoms, 24 k-points): from 12 s (bands at 7 k-points) to 31 s (bands at 58 k-points) on 16 vCPUs (AMD EPYC), summing to 63 s.", "Our DFT code, r²SCAN+rVV10+SOC single point with band energies, 2 runs (34 atoms, 12 k-points): 40 s (with a search for the band edges over many further k-points) and 46 s (bands at 15 k-points) on 16 vCPUs (AMD EPYC).", "Together these used 61 vCPU-minutes."]}}